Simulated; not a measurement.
{"formula": "BaAu11Sn", "space_group": "C2/m", "property": "Mössbauer parameters", "of": {"nucleus": "197Au"}, "method": {"name": "r²SCAN", "program": "dft", "known_error": "Those of linear gold(I) were 11 to 38% too small, and those of square-planar gold(III) up to 1.9 mm/s off, most of all where the measured one is near zero."}, "notes": ["Spin–orbit coupling is left out, which can move the gradients at and beside Au and Sn. In our tests it moved some heavy elements' by next to nothing, and Bi's in Bi₂Se₃ by over half."], "values": {"sites": {"Au1": {"isomer_shift_mm_per_s": null, "quadrupole_splitting_mm_per_s": -1.38, "Vzz_1e21_V_per_m2": -12.6, "asymmetry": 0.47, "Vzz_axis": "along b"}, "Au2": {"isomer_shift_mm_per_s": null, "quadrupole_splitting_mm_per_s": 2.9, "Vzz_1e21_V_per_m2": 25.7, "asymmetry": 0.61, "Vzz_axis": "at 70° to its shortest bond (to Au)"}, "Au3": {"isomer_shift_mm_per_s": null, "quadrupole_splitting_mm_per_s": -1.9, "Vzz_1e21_V_per_m2": -17.8, "asymmetry": 0.16, "Vzz_axis": "at 37° to its shortest bond (to Sn)"}, "Au4": {"isomer_shift_mm_per_s": null, "quadrupole_splitting_mm_per_s": -1.38, "Vzz_1e21_V_per_m2": -12.3, "asymmetry": 0.61, "Vzz_axis": "at 16° to its shortest bond (to Au)"}}}, "structure": {"cell": {"a": 5.596, "b": 12.971, "c": 7.564, "beta": 106.28}, "sites": [["Ba", "2a", 0, 0, 0], ["Au", "2c", 0, 0, 0.5], ["Au", "4e", 0.25, 0.25, 0], ["Au", "8j", 0.0783, 0.391, 0.2147], ["Au", "8j", 0.1214, 0.1851, 0.3485], ["Sn", "2d", 0, 0.5, 0.5]], "relaxed_in": "r²SCAN", "starting_structure": "a calculated one from the Alexandria database"}, "ground_state": {"method": "r²SCAN", "program": "dft", "energy_above_hull_meV_per_atom": 33, "magnetic_order": "none"}, "notes_on_the_results": {"notes": ["The parameters are for atoms at rest. Velocities are for the γ ray of 77.3 keV. The splitting has the sign of eQVzz, for the ground level's tabulated quadrupole moment Q of +547 mb (Stone, IAEA, INDC(NDS)-0833, 2021). A site's number counts its element's sites in the structure's order.", "At Au1 the isomer shift comes out as +0.75 mm/s.", "At Au2 the isomer shift comes out as +0.46 mm/s.", "At Au3 the isomer shift comes out as +1.30 mm/s.", "At Au4 the isomer shift comes out as +0.19 mm/s.", "By Löwdin's projections in the DFT code, Au1's d orbitals hold 9.71 electrons, and dxy + dx²−y² − (dxz + dyz)/2 − dz² is −0.01, with z along the axis of Vzz; Au2's d orbitals hold 9.74 electrons, and dxy + dx²−y² − (dxz + dyz)/2 − dz² is −0.01, with z along the axis of Vzz; Au3's d orbitals hold 9.73 electrons, and dxy + dx²−y² − (dxz + dyz)/2 − dz² is +0.05, with z along the axis of Vzz. These counts move charge from anions to cations, so they compare only between sites with like neighbours, and to about 0.03 electron. A positive imbalance makes Vzz more positive, but uneven p orbitals, which aren't counted, often outweigh it.", "The isomer shift is against a source in Pt, from the density at the nucleus by a straight line that is fitted to the measured shifts of 12 sites. It misses those by nearly a fifth of their range, so the shift isn't given as a value."]}, "run_times": {"this_property": ["r²SCAN single point with electric field gradients (13 atoms, 756 k-points): 37 s on 16 vCPUs (Intel Xeon).", "r²SCAN single point with electric field gradients on a coarser k-mesh as a check (13 atoms, 360 k-points): 2.6 min on 4 vCPUs (Intel Xeon).", "r²SCAN single point (13 atoms, 360 k-points): 19 s on 16 vCPUs (AMD EPYC).", "Together these used 25 vCPU-minutes."]}}